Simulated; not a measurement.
{"material": "amorphous SiO₂/largely crystalline HfO₂ with an oxide layer of 50% C and 50% Gd", "family": "dipole layers between amorphous silica and largely crystalline hafnia", "design": {"dopant": "Gd", "codopant": "C", "share": 50}, "added_cations_1e14_per_cm2": {"C": 3.63, "Gd": 3.63}, "method": "Learned potentials made this structure. NEP89 quenched the two films, and PET-MAD relaxed them, and then, with every mass set to 25 u, melted the middle of the stack at 5000 K, held it at 3200 K for 4.5 ps, cooled it to 1400 K in 9 ps and then to 100 K, and relaxed it. r²SCAN in VASP at 420 eV (PAW, Γ point, dipole correction) then relaxed it for up to 12 steps, towards 0.12 eV/Å. Atoms tagged 0 stayed where the potentials put them, and those tagged 2 moved as one body. A threshold shift is the vacuum step of a blank, which is the same stack with a layer of HfO₂, less this stack's. The learned potential is poor for open 4f shells, so it melted Y in place of Gd, and only the DFT relaxation tells the two apart. There Gd is trivalent, with its 4f electrons held in the core, so their levels are left out of the gap. In trials with C alone, no chain of bonds joined the silica to the hafnia in 12 of 16 cells. The shift of such a cell is that of two separate faces with the oxide between them, and not of a bonded gate stack. About half of the carbon was free CO₂. Our DFT code has no PAW file of Eu, Gd or Yb with 4f in the core, so VASP calculated these cells. The undoped ones are our DFT code's.", "check_against_measurements": "This method missed its check: for six elements, differences between mean shifts were 0.32 V off, where 0.25 was allowed and predicting no change gives 0.44. That supports a large change's direction, and not its size. The other quantities are unchecked. No measured shift was compared for C. Measured with Gd alone, in other stacks: about −0.35 V from a cap of unknown dose, though +0.11 V without the gate's silicon overlayer (Caraveo-Frescas et al., Applied Physics Letters, 2012).", "limits": "There is no silicon channel, gate metal or fixed charge, and the layer was put at the interface by hand. The potentials have no explicit long-range electrostatics. PET-MAD's energies favour large dipoles more than r²SCAN's do, so it probably exaggerates differences between layers. The slab's free faces can set its gap. The melt's height is fixed by an assumed volume for each oxide, which the added thickness mostly repeats.", "note": "This is one small glass. Its step scatters from glass to glass by 0.6 to 1.2 V, depending on the layer, so only the mean of many is a prediction. A state's shares are of its weight inside VASP's PAW spheres, and another division would give other shares.", "zero_of_the_shifts": "The blank only adds HfO₂ to HfO₂, which should shift nothing, yet its vacuum step lies 0.26 ± 0.05 V from that of the stack with no layer, for an unknown cause. So the zero of these shifts is unsure by about that much, and those from the blank were mostly more negative than the measured ones.", "threshold_shift_of_all_cells_V": {"mean": -0.53, "standard_error": 0.09, "cells": 125, "mean_from_the_stack_with_no_layer": -0.276}, "r2SCAN": {"vacuum_step_hafnia_less_silica_eV": -1.638, "slab_gap_eV": 3.582, "highest_filled_state_shares": {"O": 0.92, "Si": 0.0, "Hf": 0.04, "C": 0.0, "Gd": 0.04}, "lowest_empty_state_shares": {"O": 0.17, "Si": 0.0, "Hf": 0.83, "C": 0.0, "Gd": 0.0}, "threshold_shift_V": 0.299, "largest_force_left_eV_per_angstrom": 0.223, "dopants": {"C": {"effective_coordination_number": 2.44, "oxygen_bond_angstrom": 1.226, "share_of_its_oxygens_on_Si": 0.1, "share_of_its_oxygens_on_Hf": 0.1}, "Gd": {"effective_coordination_number": 5.91, "oxygen_bond_angstrom": 2.311, "share_of_its_oxygens_on_Si": 0.27, "share_of_its_oxygens_on_Hf": 0.64}}, "Si_O_Si_bridges": 45, "oxygens_on_one_Si": 6, "O_O_bonds": 0}, "structure_from_the_learned_potentials": {"cell_angstrom": [10.5, 10.5, 30.0], "elements": "O Si O O O O Si O O O Si O O O Si O O Si O Si O Si O O O Si O Si Si O Si Si O O O O Si O O O O O Si O O O O O Si Si Si Si O O O O O O O O Si O O Si Si Si O O Si O Si O Hf O O O Hf Hf Hf O O O Hf Hf O O O Hf Hf O O Hf O O O O Hf O O Hf Hf Hf O O O O O O Hf O Hf O O O O O Hf O Hf Hf O Hf O Hf O O O O O O Hf O Hf O O O O O Hf Hf O O O O O C O C Gd O C O O O O O O Gd O O O Gd C O O Gd", "tags": "1010111101100101101110101000101111011100001000010010101001000001011011002222222111221221121211111221122211222111212121212121212122112212121112111111111111111111111111", "positions_angstrom": [[8.014, 0.506, 13.67], [9.276, 6.598, 8.902], [2.206, 0.194, 11.115], [2.996, 5.014, 5.185], [6.524, 2.867, 10.915], [7.571, 8.574, 12.839], [9.128, 5.248, 11.516], [9.831, 10.138, 11.934], [1.563, 6.036, 6.916], [8.886, 6.428, 10.442], [0.699, 0.606, 11.732], [9.256, 2.443, 7.47], [2.486, 1.594, 8.91], [9.765, 0.495, 18.921], [8.118, 1.306, 7.359], [7.288, 0.258, 11.173], [2.741, 5.876, 12.76], [5.619, 5.34, 8.456], [6.53, 9.243, 15.067], [3.295, 0.56, 9.933], [7.626, 4.994, 12.08], [3.418, 9.474, 7.439], [1.411, 3.89, 13.874], [8.483, 7.932, 8.384], [6.458, 1.156, 15.879], [4.455, 5.193, 5.888], [5.246, 6.572, 5.526], [1.819, 4.564, 6.253], [7.503, 0.166, 15.158], [4.248, 5.209, 7.546], [1.109, 2.348, 14.381], [0.429, 3.258, 10.322], [10.427, 5.589, 12.478], [9.494, 3.892, 10.727], [0.328, 7.123, 8.849], [5.159, 7.262, 13.442], [8.21, 10.082, 12.341], [1.576, 3.985, 11.223], [0.644, 3.569, 8.757], [4.739, 2.2, 7.602], [10.146, 8.079, 6.475], [4.772, 8.794, 6.864], [6.554, 7.942, 14.016], [6.522, 4.073, 7.937], [7.016, 1.912, 6.325], [3.622, 9.763, 9.042], [6.17, 6.789, 7.984], [4.852, 1.03, 10.31], [5.922, 2.996, 6.846], [5.887, 7.631, 6.611], [6.492, 1.36, 10.237], [8.675, 8.676, 6.958], [1.057, 1.265, 13.17], [8.685, 10.321, 7.007], [0.218, 1.701, 10.649], [0.257, 4.085, 6.15], [2.465, 3.141, 6.774], [7.088, 6.707, 15.032], [2.119, 8.528, 7.292], [7.323, 1.287, 8.774], [10.026, 3.853, 7.603], [3.101, 0.407, 6.706], [5.366, 3.873, 5.586], [4.288, 5.789, 13.438], [0.922, 7.451, 7.355], [6.246, 4.418, 11.379], [5.138, 4.743, 12.513], [9.201, 5.213, 8.004], [1.441, 4.889, 12.582], [5.684, 5.244, 10.065], [3.167, 1.871, 7.454], [7.318, 8.254, 6.121], [9.713, 2.535, 23.285], [8.358, 9.539, 24.746], [3.108, 6.034, 24.755], [8.358, 6.034, 24.747], [9.726, 6.034, 23.278], [7.056, 4.282, 24.384], [9.726, 9.536, 23.277], [8.694, 4.015, 20.085], [3.778, 9.992, 17.483], [1.57, 9.734, 21.192], [1.811, 7.784, 24.385], [7.063, 7.785, 24.377], [0.166, 6.016, 21.225], [8.3, 0.799, 22.795], [5.908, 2.537, 24.813], [9.976, 1.591, 17.028], [6.836, 4.442, 20.866], [3.05, 4.277, 22.804], [8.369, 2.454, 18.006], [1.803, 0.787, 24.392], [3.92, 2.767, 17.673], [3.178, 7.371, 20.149], [4.671, 5.277, 20.938], [4.302, 2.326, 21.12], [3.322, 9.312, 19.382], [0.656, 2.535, 24.815], [5.579, 4.282, 23.0], [3.812, 3.657, 19.569], [0.173, 4.317, 20.242], [4.474, 6.035, 23.283], [0.33, 4.282, 23.002], [5.918, 6.04, 24.805], [7.853, 8.69, 18.344], [0.996, 5.61, 16.425], [3.062, 7.787, 22.801], [5.578, 0.789, 23.001], [4.461, 2.536, 23.292], [0.879, 0.082, 16.815], [1.772, 1.239, 21.084], [1.962, 3.331, 20.368], [5.919, 9.533, 24.807], [7.46, 10.291, 20.641], [5.588, 7.786, 22.989], [6.972, 2.397, 21.095], [7.056, 0.788, 24.384], [1.08, 2.568, 17.709], [4.473, 9.536, 23.285], [8.584, 1.719, 19.909], [3.099, 2.538, 24.773], [1.155, 7.816, 20.735], [8.3, 4.276, 22.796], [5.707, 0.824, 20.66], [0.666, 6.038, 24.809], [0.482, 5.269, 18.547], [3.107, 9.538, 24.757], [10.277, 2.241, 21.067], [0.33, 0.789, 23.002], [3.048, 0.798, 22.806], [4.859, 6.507, 19.336], [6.667, 4.96, 16.361], [1.805, 4.282, 24.391], [8.35, 2.537, 24.764], [9.717, 8.4, 20.364], [0.34, 7.786, 22.992], [3.581, 5.293, 18.337], [8.313, 7.787, 22.791], [7.773, 8.342, 20.228], [2.513, 1.132, 17.238], [6.888, 6.47, 20.296], [0.666, 9.532, 24.808], [4.544, 0.351, 13.549], [1.45, 8.526, 18.862], [4.407, 9.859, 21.14], [1.622, 8.379, 13.863], [5.917, 6.975, 16.972], [6.52, 6.19, 16.168], [6.314, 2.848, 17.297], [3.75, 2.36, 12.717], [4.142, 1.364, 13.132], [1.636, 8.185, 15.005], [5.895, 4.024, 19.164], [2.41, 2.131, 15.379], [8.69, 10.4, 16.227], [4.066, 5.25, 14.927], [1.604, 8.583, 12.722], [10.04, 9.039, 17.865], [9.932, 6.844, 17.399], [10.22, 2.324, 15.178], [5.244, 8.486, 19.111], [2.774, 4.342, 16.346], [0.288, 5.931, 17.42], [2.606, 0.823, 19.361], [5.989, 1.006, 18.721], [6.033, 9.578, 17.388]]}, "structure_after_r2SCAN": {"cell_angstrom": [10.5, 10.5, 30.0], "elements": "O Si O O O O Si O O O Si O O O Si O O Si O Si O Si O O O Si O Si Si O Si Si O O O O Si O O O O O Si O O O O O Si Si Si Si O O O O O O O O Si O O Si Si Si O O Si O Si O Hf O O O Hf Hf Hf O O O Hf Hf O O O Hf Hf O O Hf O O O O Hf O O Hf Hf Hf O O O O O O Hf O Hf O O O O O Hf O Hf Hf O Hf O Hf O O O O O O Hf O Hf O O O O O Hf Hf O O O O O C O C Gd O C O O O O O O Gd O O O Gd C O O Gd", "tags": "1010111101100101101110101000101111011100001000010010101001000001011011002222222111221221121211111221122211222111212121212121212122112212121112111111111111111111111111", "positions_angstrom": [[8.085, 0.411, 13.462], [9.276, 6.598, 8.902], [2.192, 0.128, 11.078], [2.996, 5.014, 5.185], [6.526, 2.824, 10.901], [7.598, 8.464, 12.616], [9.098, 5.201, 11.499], [9.853, 10.004, 11.745], [1.563, 6.036, 6.916], [8.863, 6.383, 10.423], [0.667, 0.533, 11.612], [9.256, 2.443, 7.47], [2.486, 1.594, 8.91], [9.753, 0.482, 18.739], [8.118, 1.306, 7.359], [7.262, 0.168, 11.057], [2.717, 5.869, 12.634], [5.619, 5.34, 8.456], [6.514, 9.195, 14.784], [3.292, 0.554, 9.929], [7.595, 4.955, 12.064], [3.418, 9.474, 7.439], [1.432, 3.865, 13.778], [8.483, 7.932, 8.384], [6.345, 1.126, 15.513], [4.455, 5.193, 5.888], [5.246, 6.572, 5.526], [1.819, 4.564, 6.253], [7.448, 0.132, 14.904], [4.248, 5.209, 7.546], [1.034, 2.326, 14.228], [0.399, 3.202, 10.297], [10.417, 5.567, 12.417], [9.472, 3.83, 10.735], [0.328, 7.123, 8.849], [5.151, 7.198, 13.254], [8.237, 9.964, 12.151], [1.56, 3.912, 11.185], [0.644, 3.569, 8.757], [4.739, 2.2, 7.602], [10.146, 8.079, 6.475], [4.772, 8.794, 6.864], [6.563, 7.867, 13.783], [6.522, 4.073, 7.937], [7.016, 1.912, 6.325], [3.622, 9.763, 9.042], [6.17, 6.789, 7.984], [4.836, 1.026, 10.303], [5.922, 2.996, 6.846], [5.887, 7.631, 6.611], [6.474, 1.332, 10.208], [8.675, 8.676, 6.958], [0.956, 1.254, 13.028], [8.685, 10.321, 7.007], [0.195, 1.628, 10.525], [0.257, 4.085, 6.15], [2.465, 3.141, 6.774], [7.127, 6.673, 14.807], [2.119, 8.528, 7.292], [7.323, 1.287, 8.774], [10.026, 3.853, 7.603], [3.101, 0.407, 6.706], [5.366, 3.873, 5.586], [4.253, 5.751, 13.319], [0.922, 7.451, 7.355], [6.226, 4.365, 11.36], [5.078, 4.63, 12.462], [9.201, 5.213, 8.004], [1.425, 4.875, 12.499], [5.682, 5.225, 10.06], [3.167, 1.871, 7.454], [7.318, 8.254, 6.121], [9.556, 2.519, 22.911], [8.201, 9.523, 24.372], [2.95, 6.019, 24.382], [8.2, 6.018, 24.373], [9.568, 6.018, 22.904], [6.899, 4.266, 24.011], [9.568, 9.52, 22.903], [8.572, 3.998, 19.732], [3.624, 9.946, 17.191], [1.302, 9.659, 20.949], [1.654, 7.768, 24.012], [6.905, 7.769, 24.003], [0.066, 5.953, 20.87], [8.142, 0.783, 22.421], [5.751, 2.521, 24.44], [9.862, 1.562, 16.791], [6.748, 4.411, 20.522], [2.892, 4.261, 22.43], [8.201, 2.327, 17.735], [1.646, 0.771, 24.019], [3.758, 2.71, 17.502], [3.056, 7.312, 19.833], [4.513, 5.268, 20.631], [4.262, 2.342, 20.789], [3.22, 9.226, 19.07], [0.498, 2.519, 24.441], [5.421, 4.266, 22.627], [3.652, 3.66, 19.365], [0.047, 4.264, 19.868], [4.316, 6.019, 22.909], [0.172, 4.266, 22.628], [5.76, 6.024, 24.431], [7.708, 8.648, 18.041], [0.69, 5.426, 16.019], [2.905, 7.771, 22.427], [5.42, 0.773, 22.627], [4.304, 2.52, 22.918], [0.751, 0.077, 16.551], [1.45, 1.118, 20.733], [1.801, 3.239, 20.081], [5.762, 9.518, 24.433], [7.324, 10.245, 20.292], [5.431, 7.771, 22.615], [6.848, 2.367, 20.736], [6.899, 0.772, 24.01], [0.926, 2.535, 17.524], [4.316, 9.521, 22.911], [8.438, 1.649, 19.614], [2.942, 2.522, 24.4], [1.04, 7.737, 20.424], [8.143, 4.26, 22.422], [5.576, 0.798, 20.338], [0.509, 6.022, 24.435], [0.349, 5.275, 18.208], [2.95, 9.522, 24.383], [10.08, 2.246, 20.767], [0.172, 0.773, 22.628], [2.891, 0.783, 22.432], [4.756, 6.435, 19.011], [6.7, 4.888, 16.084], [1.647, 4.266, 24.018], [8.192, 2.521, 24.39], [9.58, 8.281, 19.984], [0.183, 7.77, 22.618], [3.421, 5.259, 18.073], [8.156, 7.771, 22.418], [7.646, 8.28, 19.911], [2.388, 1.089, 17.056], [6.757, 6.432, 19.988], [0.508, 9.516, 24.434], [4.173, -0.097, 13.642], [1.347, 8.497, 18.586], [4.29, 9.815, 20.801], [1.735, 8.382, 14.341], [5.859, 6.882, 16.689], [6.524, 6.117, 15.911], [6.141, 2.814, 16.99], [3.877, 2.073, 12.837], [4.024, 0.992, 13.247], [1.886, 8.006, 15.439], [5.746, 4.073, 18.846], [2.318, 2.053, 15.218], [8.586, 10.4, 16.027], [4.016, 5.258, 14.817], [1.581, 8.749, 13.243], [9.917, 8.982, 17.599], [9.749, 6.8, 17.01], [10.126, 2.36, 14.991], [5.11, 8.407, 18.783], [2.607, 4.316, 16.151], [0.074, 5.854, 17.04], [2.457, 0.704, 19.121], [5.821, 0.939, 18.405], [5.894, 9.535, 17.062]]}, "run_times": ["melt and quench of 2 cells with the learned potential PET-MAD, 64 runs (166 atoms): 3,452 to 7,091 s each on 4 vCPUs (AMD EPYC).", "r²SCAN relaxation in VASP, 126 runs (166 atoms): 1,033 to 8,499 s each on 16 vCPUs (AMD EPYC, Intel Xeon).", "HSE06 single point in VASP, 4 runs (166 atoms): 1,476 to 3,916 s each on 16 vCPUs (AMD EPYC)."]}